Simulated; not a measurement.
{"formula": "ZnSc2O4", "space_group": "Fd-3m", "property": "point defect", "of": {"defect": "Dy on Sc's site"}, "method": {"name": "HSE06 supercell at one k-point, with the atoms held where r²SCAN left them after a search in PBEsol, and corrected for its size, with the 4f electrons of Dy held in the core, as many as Dy³⁺ has", "program": "VASP 6.6.1, with our DFT code for the band gap and the permittivities, and pydefect 0.10.1 for the correction", "known_error": "This sort of defect wasn't checked systematically, but donors' levels deeper than 0.1 eV were 0.3 eV from measured ones on average, and anion vacancies' 0.5 eV; any level at which the 4f shell of Dy gains or loses an electron is missing, and so is any charge that needs one; it binds localised holes less deeply than our study in r²SCAN, by up to 2 eV in the widest gaps."}, "notes": ["The 4f electrons of Dy are held in the core, so any band edge, level or trapping that they would bring is left out.", "An electron that might trap itself beside it wasn't sought. Only the nearest neighbours are listed, so longer bonds may be left out.", "The remaining notes are on the crystal's structure and ground state.", "The gap in r²SCAN is typically 20 to 30% too narrow, by our tests."], "caution": "Some of these results are doubtful; see the notes after them.", "values": {"host_band_gap_eV": 4.88, "stable_charges": [0], "transition_levels": []}, "structure": {"origin_choice": 2, "cell": {"a": 8.727}, "sites": [["Zn", "8a", 0.125, 0.125, 0.125], ["Sc", "16d", 0.5, 0.5, 0.5], ["O", "32e", 0.2587, 0.2587, 0.2587]], "relaxed_in": "r²SCAN", "starting_structure": "a calculated one from the Open Quantum Materials Database"}, "ground_state": {"method": "r²SCAN", "program": "our DFT code", "energy_above_hull_meV_per_atom": 41, "magnetic_order": "none"}, "notes_on_the_results": {"notes": ["Charges from +2 to −2 were calculated, in a supercell of 84 atoms whose images lie 10.7 Å apart. There, at one mean-value k-point, away from Γ, VASP relaxed 15 defect structures with PBEsol, and then, with r²SCAN, the best at each charge that the defect held. A relaxation stops, often at its first step in the second functional, once it is predicted to gain under 4 meV more in the first or 8 meV in the second, and that gain is counted. One that runs out of steps may have up to 50 meV left. The size correction (after Kumagai and Oba) uses a static permittivity of 15.5.", "VASP then ran HSE06 on two of the defect's structures and on the perfect cell, with the atoms held. Those are the states that were stable in r²SCAN or might become so, and the hybrid hasn't tested any other charge. The valence-band top is the perfect cell's highest level, moved by r²SCAN's step from its k-point to the true top, and the gap of 4.9 eV is HSE06's by our DFT code.", "The defect is neutral at every Fermi level, with no level found in the gap. No positive state was found to be stable in the gap (though the crossing (+1/0) lies only 0.10 eV inside the valence band). No negative state was found to be stable in the gap.", "Counting from the valence-band top, the study from r²SCAN's energies, in the same gap, has (+1/0) at 0.24 eV. That study's energy at a charge of +1 isn't plain r²SCAN's, whose self-interaction tends to spread a carrier. The trapped hole's energy is taken from its orbital, as calculated in the same structure without that carrier.", "At a charge of 0, it has 6 O at 2.22 Å, where Sc had 6 O at 2.11 Å.", "HSE06 often makes so wide a gap too narrow, by a few tenths of an eV or, in the widest, by over 2 eV, so levels may lie further from one edge or both than is given, and one just inside the true gap may be missed."]}, "run_times": {"this_property": ["Our DFT code, r²SCAN single point (14 atoms, 4×4×4 k-mesh): 3 s on 4 vCPUs (AMD EPYC 9R45).", "Our DFT code, HSE06 single point (14 atoms, 3×3×3 k-mesh): 9 s on 16 vCPUs (AMD EPYC).", "Our DFT code, r²SCAN single point with band energies (14 atoms, 5×5×5 k-mesh, bands at 4 k-points): 6 s on 4 vCPUs (Intel Xeon Platinum 8375C).", "Our DFT code, r²SCAN DFPT Γ-point phonons, permittivity and Born charges with their ground state (14 atoms, 4×4×4 k-mesh, further k-points of its own for the field's response): 87 s on 4 vCPUs (Intel Xeon Platinum 8375C).", "pydefect, finite-size charge corrections, 18 runs: 2 to 5 s each on 4 vCPUs (AMD EPYC), summing to 44 s.", "Its runs, timed or not, include those on the perfect crystal, and the semilocal search for the defect's structures."]}}